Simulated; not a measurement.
{"formula": "GeO2", "space_group": "P4_12_12", "property": "point defect", "of": {"defect": "O vacancy"}, "method": {"name": "HSE06 supercell at one k-point, with the atoms held where r²SCAN left them after a search in PBEsol, and corrected for its size", "program": "VASP 6.6.1, with our DFT code for the band gap and the permittivities, and pydefect 0.10.1 for the correction", "known_error": "Seven anion vacancies' levels were 0.5 eV from measured ones on average."}, "notes": ["Charges from +2 to −2 were calculated, in a supercell of 48 atoms whose images lie 10.0 Å apart. There, at one mean-value k-point, away from Γ, VASP relaxed 14 defect structures with PBEsol, and then, with r²SCAN, the best at each charge that the defect held. A relaxation stops, often at its first step in the second functional, once it is predicted to gain under 4 meV more in the first or 8 meV in the second, and that gain is counted. One that runs out of steps may have up to 50 meV left. The size correction (after Kumagai and Oba) uses a static permittivity of 4.7 to 5.7 by axis.", "Only the nearest neighbours are listed, so longer bonds may be left out.", "The remaining notes are on the crystal's structure and ground state.", "The gap in r²SCAN is typically 20 to 30% too narrow, by our tests."], "caution": "Some of these results are doubtful; see the notes after them.", "values": {"host_band_gap_eV": 5.45, "stable_charges": [2, 0], "transition_levels": [{"charges": "+2/0", "above_valence_band_eV": 1.82, "below_conduction_band_eV": 3.62}]}, "structure": {"cell": {"a": 4.98, "c": 7.11}, "sites": [["Ge", "4a", 0.1742, 0.1742, 0], ["O", "8b", 0.1671, 0.7742, 0.4573]], "relaxed_in": "r²SCAN", "starting_structure": "a calculated one from the Materials Project"}, "ground_state": {"method": "r²SCAN", "program": "our DFT code", "energy_above_hull_meV_per_atom": 72, "magnetic_order": "none"}, "notes_on_the_results": {"notes": ["VASP then ran HSE06 on five of the defect's structures and on the perfect cell, with the atoms held. Those are the states that were stable in r²SCAN or might become so, and the hybrid hasn't tested any other charge. The valence-band top is the perfect cell's highest level, moved by r²SCAN's step from its k-point to the true top, and the gap of 5.4 eV is HSE06's by our DFT code.", "As the Fermi level rises through the gap, the defect's charge goes from +2 to 0. (+2/0) lies 1.82 eV above the valence-band top and 3.62 eV below the conduction-band bottom. It takes more than one electron at once (negative U), and there the charge +1 lies 0.19 eV higher. No negative state was found to be stable in the gap (though the crossing (0/−1) lies only 0.14 eV inside the conduction band).", "Counting from the valence-band top, the study from r²SCAN's energies, in the same gap, has (+2/0) at 1.78 eV; (0/−1) at 5.36 eV.", "At a charge of +2, one Ge atom nearby moves 1.1 Å away from the site, and then has 4 O at 1.73 to 1.95 Å, while one other Ge atom moves 0.6 Å away from the site. At a charge of 0, its 2 nearest Ge (at first 1.75 Å away) move about 0.25 Å inwards.", "HSE06 often makes so wide a gap too narrow, by a few tenths of an eV or, in the widest, by over 2 eV, so levels may lie further from one edge or both than is given, and one just inside the true gap may be missed.", "The remaining notes are on the crystal's structure and ground state.", "The crystal lies 72 meV per atom above another structure of this formula, one from the Materials Project in space group P4_2/mnm."]}, "run_times": {"this_property": ["Our DFT code, r²SCAN single point (12 atoms, 64 k-points): 4 s on 4 vCPUs (AMD EPYC 9R45).", "Our DFT code, HSE06 single point (12 atoms, 32 k-points): 11 s on 16 vCPUs (AMD EPYC).", "Our DFT code, r²SCAN single point with band energies (12 atoms, 108 k-points, bands at 4 k-points): 6 s on 4 vCPUs (Intel Xeon 6975P-C).", "Our DFT code, r²SCAN DFPT Γ-point phonons, permittivity and Born charges with their ground state (12 atoms, 64 k-points, further k-points of its own for the field's response): 24 s on 16 vCPUs (AMD EPYC).", "pydefect, finite-size charge corrections, 18 runs: 2 to 3 s each on 4 vCPUs, summing to 40 s.", "Its runs, timed or not, include those on the perfect crystal, and the semilocal search for the defect's structures."]}}